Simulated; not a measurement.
{"series": "AlH(CH3O)*, on the clean faces of conductors", "what_changes": "the face", "about": "These values are gathered from the members' own records, and the series may have further members that aren't given here. A pair of members is compared in the methods that have both. The methods disagree on it if two put it in opposite orders, each by more than any stated margin, and it's otherwise too close to tell if one is within that margin. Signs are counted likewise. A percentage is null where the mean size is within the margin. Agreement between methods doesn't show that they're right.", "quantities": [{"quantity": "the energy of Al(solid) + CH4(g) + H2O(g) → AlH(CH3O)* + H2(g), in eV", "methods_and_checks": ["Plane-wave PAW DFT. rev-vdW-DF2 made the structures and vibrations, from starts that learned potentials proposed, and r²SCAN+rVV10, optB88-vdW and RPBE are single points on those structures. optB88-vdW is close kin to rev-vdW-DF2, so their agreement shows little, and RPBE has no dispersion, so it binds large fragments too weakly. A star marks what is adsorbed. Each fragment is alone in its cell on a clean face, where a film that grows is crowded and rough. Energies are electronic, with no zero-point energy unless they say so. Against 9 binding energies of H, O and small molecules on Ru, Rh and Ir, derived from measurements, the mean absolute error was 0.33 eV (29% of the mean size) in rev-vdW-DF2, 0.49 (43%) in r²SCAN+rVV10, 0.33 (29%) in optB88-vdW and 0.29 (25%) in RPBE. In rev-vdW-DF2, all of them were too strong. RPBE's error is mostly that of NH₃ and two alkanes, which it binds too weakly or not at all. In rev-vdW-DF2, 7 differences between them of over 0.2 eV (0.61 on average) were 25% off, and 100% had the right sign. So rev-vdW-DF2 missed our pass mark (0.2 eV and 25%, with differences under 50% off and 85% right in sign). Trends between faces are barely tested. No measured case had a halogen, a precursor or a large ligand, or was on Mo or a compound. In all 26 whole reactions that were checked against tabulated enthalpies (of metal halides, carbonyls and RuO₄), all four methods put the way from the gaseous precursor to the film too far uphill, by a mean 1.6 to 1.9 eV a molecule (47% to 57% of the mean size). Their spread doesn't show this error, and how it's shared among the steps is unknown."], "members": [{"member": "Al₃Ta(110)", "rev-vdW-DF2": -0.64, "r²SCAN+rVV10": -0.62, "optB88-vdW": -0.83, "RPBE": 0.1}, {"member": "D0₂₃-ZrAl₃(110)", "rev-vdW-DF2": -0.86, "r²SCAN+rVV10": -0.8, "optB88-vdW": -1.05, "RPBE": -0.14}], "agreement": {"margin": 0.05, "all methods but RPBE": {"on_each_member's_sign": {"agree": 2, "disagree": 0}, "on_each_pair's_order": {"agree": 1, "disagree": 0}}, "all methods": {"on_each_member's_sign": {"agree": 1, "disagree": 1}, "on_each_pair's_order": {"agree": 1, "disagree": 0}}, "r²SCAN+rVV10 against rev-vdW-DF2": {"on_each_member's_sign": {"agree": 2, "disagree": 0}, "on_each_pair's_order": {"agree": 1, "disagree": 0}, "mean_difference": 0.04, "mean_absolute_difference_as_percent_of_the_mean_size": 5.3, "mean_absolute_difference_in_changes_between_members_as_percent_of_their_mean_size": 18.2}, "optB88-vdW against rev-vdW-DF2": {"on_each_member's_sign": {"agree": 2, "disagree": 0}, "on_each_pair's_order": {"agree": 1, "disagree": 0}, "mean_difference": -0.19, "mean_absolute_difference_as_percent_of_the_mean_size": 25.3, "mean_absolute_difference_in_changes_between_members_as_percent_of_their_mean_size": 0.0}, "RPBE against rev-vdW-DF2": {"on_each_member's_sign": {"agree": 1, "disagree": 1}, "on_each_pair's_order": {"agree": 1, "disagree": 0}, "mean_difference": 0.73, "mean_absolute_difference_as_percent_of_the_mean_size": 97.3, "mean_absolute_difference_in_changes_between_members_as_percent_of_their_mean_size": 9.1}}}]}